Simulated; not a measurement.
{"formula": "YCu2Ga", "space_group": "P6_3/mmc", "property": "orbital make-up of the electronic states", "method": {"name": "r²SCAN, with Löwdin's projections of the states", "program": "our DFT code", "known_error": "In our tests on 61 crystals, our DFT code and VASP agreed within 0.05 eV on a centre and 1 point on a share nine times in ten, but another choice of orbitals often changes a share by 10 to 60% of itself, and typically moves a centre by 0.1 eV, or by 0.3 for an early metal's d and 0.7 for a metal's p."}, "notes": ["Our DFT code projects the states on free atoms' orbitals, made orthogonal by Löwdin's method, and our own script averages over energy, so counts and shares are approximate.", "A shell's centre is the mean energy of the middle 80% of its filled states, over all its element's atoms, and its marks are the means around their 10% and 90% points. Its count includes its share of the bonds, so a formally empty shell has one too.", "Energies are from the Fermi level, and states are counted down to −12 eV, or −17 for Y 4d, Ga 4s and Ga 4p. A shell may have gaps between its marks, so its centre is a mean and needn't be a level. Weight in a distant band can pull a mark far out, and the centre too.", "Densities of states are of both spins, and are converged to about 5%, except beside narrow peaks and in dips. Those at the Fermi level are averaged over about 0.1 eV, so beside a steep edge they take in its tail.", "The rest of the states lies in shells that aren't named, such as most elements' outer s, or in no orbital, as between the atoms. Most metals' empty p shells aren't projected on, so their neighbours' counts and shares take in part of that weight.", "The d shell of Y is wide enough to take in part of the neighbours' states, so its weight in the filled states and at the Fermi level can be too high."], "values": {"filled_shells": {"Y 4d": {"electrons_per_atom": 2.2, "centre_eV": -2.38, "lower_mark_eV": -6.1, "upper_mark_eV": -0.2}, "Cu 3d": {"electrons_per_atom": 9.7, "centre_eV": -3.38, "lower_mark_eV": -4.2, "upper_mark_eV": -2.6}, "Ga 4s": {"electrons_per_atom": 1.2, "centre_eV": -6.92, "lower_mark_eV": -8.6, "upper_mark_eV": -2.3}, "Ga 4p": {"electrons_per_atom": 2.8, "centre_eV": -2.73, "lower_mark_eV": -5.5, "upper_mark_eV": -0.4}}, "states_at_the_fermi_level_per_eV_per_atom": 0.57, "mean_states_per_eV_per_atom_in_ranges_from_the_fermi_level": {"−1.5 to 0 eV": 0.48, "−0.3 to 0 eV": 0.53, "0 to 0.3 eV": 0.53, "0 to 1.5 eV": 0.32}, "shares_at_the_fermi_level_percent": {"Y 4d": 47, "Ga 4p": 26, "Cu 3d": 12, "Ga 4s": 1, "the rest": 14}, "states_at_the_fermi_level_per_eV_per_atom_of_its_element": {"Y 4d": 1.06, "Cu 3d": 0.14, "Ga 4s": 0.024, "Ga 4p": 0.59}}, "structure": {"cell": {"a": 4.245, "c": 8.729}, "sites": [["Y", "2c", "1/3", "2/3", 0.25], ["Cu", "4f", "1/3", "2/3", 0.5748], ["Ga", "2a", 0, 0, 0]], "relaxed_in": "r²SCAN", "starting_structure": "a calculated one from the Alexandria database"}, "ground_state": {"method": "r²SCAN", "program": "our DFT code", "energy_above_hull_meV_per_atom": 56, "magnetic_order": "none"}, "notes_on_the_results": {"notes": ["Within 1.5 eV of the Fermi level the density of states, per eV and atom and averaged over about 0.1 eV, is highest (0.59) at +0.40 eV. Within 1.5 eV of the Fermi level it is lowest (0.090) at +1.35 eV."]}, "run_times": {"this_property": ["Our DFT code, r²SCAN single point with density of states (8 atoms, 400 k-points, 2,592-point k-mesh for the density of states): 44 s on 4 vCPUs (AMD EPYC)."]}}